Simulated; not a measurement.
{"material": "Re3N", "structure_type": "space group P-6m2", "space_group": "P-6m2 (187)", "method": "Plane-wave PAW DFT, on a perfect, fully ordered crystal. r²SCAN, PBEsol and RPBE each relaxed it at 0 K within its space group, and searched its primitive cell for a lower electronic or magnetic state. Each keeps its own lattice. The main method is r²SCAN, whose lattice and moments any further method takes, with no such search. Spin–orbit coupling is left out unless it's named. The linearised Boltzmann equation was solved with harmonic phonons and their couplings from density-functional perturbation theory. It leaves out thermal expansion, anharmonicity, defects, and scattering by other electrons or by spins. A mean resistivity is that of the mean conductivity. A mean free path is the Fermi surface's ρλ over the resistivity, unless it's weighted by the current.", "lab_check": "This method missed its lab check. At room temperature the main method differed from the measured phonon-limited resistivities of 10 compounds by a factor of 1.6 on average (7 too low). Studies of one compound can differ by 70%. It differed from 16 less certain values, most of which include defects' resistance, by a factor of 1.9 on average (15 too low).", "conventional_cell_by_method": {"r²SCAN": {"a_A": 2.8126, "c_A": 7.1315}, "PBEsol": {"a_A": 2.8029, "c_A": 7.1084}, "RPBE": {"a_A": 2.8394, "c_A": 7.1925}}, "primitive_cell_in_r²SCAN": {"vectors_A": [[2.8126, 0.0, 0.0], [-1.4063, 2.4358, 0.0], [0.0, 0.0, 7.1315]], "fractional_sites": [["Re", 0.0, 0.0, 0.0], ["Re", 0.3333, 0.6667, 0.3015], ["Re", 0.3333, 0.6667, 0.6985], ["N", 0.0, 0.0, 0.5]]}, "by_method": {"r²SCAN": {"resistivity_uohm_cm": {"295 K": {"along a": 16.7, "along c": 10.8, "mean": 14.1}, "373 K": {"along a": 22.1, "along c": 14.3, "mean": 18.7}, "673 K": {"along a": 41.9, "along c": 27.5, "mean": 35.7}}, "at_295_K": {"mean_free_path_nm": {"along a": 6.22, "along c": 5.76}, "current_weighted_mean_free_path_nm": {"along a": 6.85, "along c": 6.0}}, "on_the_0_K_Fermi_surface": {"electron_phonon_coupling": 0.495, "transport_coupling": {"along a": 0.533, "along c": 0.538}, "log_mean_phonon_meV": 24.1, "squared_plasma_energy_eV2": {"along a": 32.6, "along c": 52.2}}}, "PBEsol": {"resistivity_uohm_cm": {"295 K": {"along a": 15.6, "along c": 9.61, "mean": 12.9}, "373 K": {"along a": 20.7, "along c": 12.8, "mean": 17.1}, "673 K": {"along a": 39.4, "along c": 24.8, "mean": 32.9}}, "at_295_K": {"mean_free_path_nm": {"along a": 6.58, "along c": 6.34}, "current_weighted_mean_free_path_nm": {"along a": 7.16, "along c": 6.61}}, "on_the_0_K_Fermi_surface": {"electron_phonon_coupling": 0.454, "transport_coupling": {"along a": 0.49, "along c": 0.483}, "log_mean_phonon_meV": 24.8, "squared_plasma_energy_eV2": {"along a": 32.1, "along c": 52.2}}}, "RPBE": {"resistivity_uohm_cm": {"295 K": {"along a": 18.2, "along c": 11.4, "mean": 15.2}, "373 K": {"along a": 24.0, "along c": 15.1, "mean": 20.1}, "673 K": {"along a": 45.5, "along c": 29.1, "mean": 38.3}}, "at_295_K": {"mean_free_path_nm": {"along a": 5.82, "along c": 5.49}, "current_weighted_mean_free_path_nm": {"along a": 6.34, "along c": 5.71}}, "on_the_0_K_Fermi_surface": {"electron_phonon_coupling": 0.487, "transport_coupling": {"along a": 0.523, "along c": 0.528}, "log_mean_phonon_meV": 23.3, "squared_plasma_energy_eV2": {"along a": 29.7, "along c": 48.9}}}, "r²SCAN with spin–orbit coupling": {"resistivity_uohm_cm": {"295 K": {"along a": 17.7, "along c": 11.8, "mean": 15.2}, "373 K": {"along a": 23.4, "along c": 15.7, "mean": 20.1}, "673 K": {"along a": 44.2, "along c": 30.3, "mean": 38.3}}, "at_295_K": {"mean_free_path_nm": {"along a": 5.91, "along c": 5.39}, "current_weighted_mean_free_path_nm": {"along a": 6.54, "along c": 5.69}}, "on_the_0_K_Fermi_surface": {"electron_phonon_coupling": 0.502, "transport_coupling": {"along a": 0.541, "along c": 0.544}, "log_mean_phonon_meV": 24.3, "squared_plasma_energy_eV2": {"along a": 31.4, "along c": 47.9}}}}, "mean_resistivity_at_295_K": {"range_across_methods_as_percent_of_their_mean": 16.0, "over_copper's_in_the_same_functional": {"r²SCAN": 8.52, "PBEsol": 7.96, "RPBE": 8.15, "r²SCAN with spin–orbit coupling": 9.15}}, "convergence_in_r²SCAN_at_295_K": {"meshes": {"electrons": [24, 24, 8], "phonons": [6, 6, 2], "scattering": [24, 24, 8]}, "compared_with": "only a scattering mesh of half the divisions", "largest_change_of_the_resistivity_along_an_axis_percent": 0.4}, "run_times": ["r²SCAN relaxation of the crystal, with a search for lower electronic states, in the DFT code (4 atoms): 92 s on 32 vCPUs (AMD EPYC 9755).", "PBEsol relaxation of the crystal, with a search for lower electronic states, in the DFT code (4 atoms): 55 s on 32 vCPUs (AMD EPYC 9755).", "RPBE relaxation of the crystal, with a search for lower electronic states, in the DFT code (4 atoms): 94 s on 32 vCPUs (Intel Xeon).", "r²SCAN phonons and phonon-limited resistivity, in the DFT code, 2 runs (4 atoms): 652 to 808 s each on 32 vCPUs (AMD EPYC, Intel Xeon).", "PBEsol phonons and phonon-limited resistivity, in the DFT code, 2 runs (4 atoms): 1,397 to 1,571 s each on 32 vCPUs (Intel Xeon).", "RPBE phonons and phonon-limited resistivity, in the DFT code (4 atoms): 80 s on one H100.", "r²SCAN with spin–orbit coupling phonons and phonon-limited resistivity, in the DFT code, 2 runs (4 atoms): 5,591 to 5,952 s each on 32 vCPUs (AMD EPYC 9755).", "RPBE phonons and phonon-limited resistivity, in the DFT code (4 atoms): 1,587 s on 32 vCPUs (Intel Xeon)."]}